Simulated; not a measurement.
{"formula": "CaRhPdAl5", "space_group": "Imm2", "property": "electric field gradients and quadrupole couplings", "method": {"name": "r²SCAN", "program": "our DFT code", "known_error": "In our tests on 74 crystals, 83 quadrupole couplings of various elements lay typically 10% from the measured ones, and within 25% four times in five, though small ones can be far off."}, "notes": ["The gradients are for atoms at rest. Vzz is the tensor's principal value of largest size. A coupling is the size of eQVzz/h, for the isotope's tabulated quadrupole moment Q (Stone, IAEA, INDC(NDS)-0833, 2021). A site's number counts its element's sites in the structure's order.", "The gradient at Pd is what is left of large parts that cancel. In our repeats of gradients over 0.3 × 10²¹ V/m² that passed our other checks, our DFT code's and VASP's sizes differed by over a quarter at 3 of 36 sites of Pd and 12 of 55 of Pt."], "caution": "Some of these results are doubtful; see the notes after them.", "values": {"sites": {"Ca": {"Vzz_1e21_V_per_m2": 3.24, "asymmetry": 0.22, "isotope": "43Ca", "quadrupole_coupling_size_MHz": 3.2, "highest_NQR_line_MHz": 0.681}, "Rh": {"Vzz_1e21_V_per_m2": 3.32, "asymmetry": 0.28}, "Pd": {"Vzz_1e21_V_per_m2": -2.49, "asymmetry": 0.61, "isotope": "105Pd", "quadrupole_coupling_size_MHz": 39.7, "highest_NQR_line_MHz": 11.2}, "Al1": {"Vzz_1e21_V_per_m2": -4.71, "asymmetry": 0.15, "Vzz_axis": "along c (along its bonds to Pd and Rh)", "isotope": "27Al", "quadrupole_coupling_size_MHz": 16.7, "highest_NQR_line_MHz": 4.99}, "Al2": {"Vzz_1e21_V_per_m2": 1.7, "asymmetry": 0.58, "Vzz_axis": "at 63° to its shortest bond (to Pd)", "isotope": "27Al", "quadrupole_coupling_size_MHz": 6.04, "highest_NQR_line_MHz": 1.71}, "Al3": {"Vzz_1e21_V_per_m2": -1.83, "asymmetry": 0.35, "Vzz_axis": "at 14° to its shortest bond (to Rh)", "isotope": "27Al", "quadrupole_coupling_size_MHz": 6.48, "highest_NQR_line_MHz": 1.9}}}, "structure": {"cell": {"a": 3.967, "b": 7.373, "c": 9.853}, "sites": [["Ca", "2a", 0, 0, 0], ["Rh", "2b", 0, 0.5, 0.2403], ["Pd", "2b", 0, 0.5, 0.755], ["Al", "2b", 0, 0.5, 0.9997], ["Al", "4d", 0, 0.1865, 0.6547], ["Al", "4d", 0, 0.1932, 0.3474]], "relaxed_in": "r²SCAN", "starting_structure": "a calculated one from the Open Quantum Materials Database"}, "ground_state": {"method": "r²SCAN", "program": "our DFT code", "energy_above_hull_meV_per_atom": 77, "magnetic_order": "none"}, "notes_on_the_results": {"notes": ["By Löwdin's projections, Al1's p orbital along the axis of Vzz holds 0.84 electrons, and the two across it 0.66 each on average; Al2's p orbital along the axis of Vzz holds 0.70 electrons, and the two across it 0.74 each on average; Al3's p orbital along the axis of Vzz holds 0.77 electrons, and the two across it 0.72 each on average. These counts move charge from anions to cations, so they compare only between sites with like neighbours, and to about 0.03 electron. In our tests an imbalance of under 0.2 electron followed the gradient poorly.", "At Ca, Rh and Pd, a coarser mesh of k-points may change the gradient by up to a quarter, or by 0.04 × 10²¹ V/m² where it is small."]}, "run_times": {"this_property": ["Our DFT code, r²SCAN single point with electric field gradients, 2 runs (8 atoms): 13 s (1,536 k-points) and 16 s (3,600 k-points) on 16 vCPUs (AMD EPYC).", "Our DFT code, r²SCAN single point (8 atoms, 640 k-points): 43 s on 4 vCPUs (Intel Xeon).", "Together these used 11 vCPU-minutes."]}}